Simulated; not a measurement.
{"formula": "CuHg2AlTe4", "space_group": "Pmn2_1", "property": "point defect", "of": {"defect": "Cu vacancy"}, "method": {"name": "r²SCAN+rVV10 supercell at one k-point, searched from several starting structures in PBEsol, corrected for its size, and set against HSE06's band edges", "program": "VASP 6.6.1, with our DFT code for the band edges and the permittivity, and pydefect 0.10.1 for the correction"}, "notes": ["The remaining notes are on the crystal's structure and ground state.", "The ground state's two gaps alone don't show whether spin–orbit coupling has inverted the bands.", "r²SCAN+rVV10 puts Cu's and Ag's filled d levels too high, so such a compound's gap is typically 0.6 to 1.1 eV too narrow, and can close.", "With spin–orbit coupling a gap in r²SCAN+rVV10 is usually too narrow, unless the bands are inverted, so it needn't be nearer the real one than the gap without."], "caution": "Some of these results are doubtful; see the notes after them.", "structure": {"cell": {"a": 8.758, "b": 7.67, "c": 7.291}, "sites": [["Cu", "2a", 0, 0.1577, 0], ["Hg", "4b", 0.2475, 0.3282, 0.4918], ["Al", "2a", 0, 0.8324, 0.4999], ["Te", "2a", 0, 0.1446, 0.6475], ["Te", "2a", 0, 0.8524, 0.1398], ["Te", "4b", 0.244, 0.3191, 0.1053]], "relaxed_in": "r²SCAN+rVV10", "starting_structure": "a calculated one from the Alexandria database"}, "values": {"host_band_gap_eV": 1.01, "stable_charges": [0, -1], "transition_levels": [{"charges": "0/-1", "above_valence_band_eV": 0.03, "below_conduction_band_eV": 0.98, "kind": "shallow acceptor"}], "formation_energy_with_fermi_level_at_valence_band_top_eV": {"0": 0.41, "-1": 0.45}, "formation_energy_with_fermi_level_in_mid_gap_eV": -0.06, "growth_for_these_energies": {"favours_the_defect": "most", "chemical_potentials_from_elements_at_0_K_eV": {"Cu": -0.16}, "in_equilibrium_with": ["the phases into which the crystal would decompose, in its place", "elemental Te", "solid HgTe from the Materials Project", "solid CuAlTe₂ from the Materials Project", "solid HgAl₂Te₄ from the Materials Project"]}, "opposite_growth": {"chemical_potentials_from_elements_at_0_K_eV": {"Cu": 0.0}, "in_equilibrium_with": ["the phases into which the crystal would decompose, in its place", "elemental Cu"], "adds_to_formation_energy_eV": 0.16}}, "ground_state": {"method": "r²SCAN+rVV10", "program": "our DFT code", "energy_above_hull_meV_per_atom": 7, "magnetic_order": "none"}, "notes_on_the_results": {"notes": ["Charges from +1 to −1 were calculated, in a supercell of 48 atoms whose images lie 10.6 Å apart. There, at one mean-value k-point, away from Γ, VASP relaxed six defect structures with PBEsol, and then, with r²SCAN+rVV10, the best at each charge that the defect held. A relaxation stops, often at its first step in the second functional, once it is predicted to gain under 4 meV more in the first or 8 meV in the second, and that gain is counted. One that runs out of steps may have up to 50 meV left. The size correction (after Kumagai and Oba) uses a static permittivity of 13.6 to 15.5 by axis, from our DFT code's perturbation theory with r²SCAN. That functional gives this crystal a direct gap of only 0.54 eV, so the permittivity is a rough one, from a coarse k-mesh that avoids the points of high symmetry.", "Aligned by the mean electrostatic potential, HSE06's valence-band top lies 0.31 eV below r²SCAN+rVV10's, and its conduction-band bottom 0.18 eV above r²SCAN+rVV10's, whose gap is 0.52 eV with the supercell's settings. These values leave out spin–orbit coupling, which narrows the ground state's gap by 0.19 eV. Unless it is said below, a deep level stays put while those edges move, so its depth changes by that edge's shift.", "The level (0/−1) is shallow: no deeper state of its hole was found by a search that began in PBEsol, and a hydrogen-like model with a calculated band mass of 0.52 free-electron masses binds it by roughly 0.033 eV.", "At a charge of −1, its 4 nearest Te (at first 2.55 to 2.59 Å away) move about 0.1 Å inwards.", "These energies put the crystal 7 meV per atom above its competing phases of other formulas, which is within the functional's error, so it is taken as level with them, which narrows the chemical potentials' range or fixes them.", "With the Fermi level less than 0.56 eV below the conduction-band bottom its energy is below zero, so it would form until it had pushed the Fermi level back."], "on_the_method": {"known_error": "This sort of defect wasn't checked systematically, but donors' levels deeper than 0.1 eV were 0.4 eV from measured ones on average, and anion vacancies' 0.6 eV; formation energies were 0.5 eV off for Schottky and Frenkel pairs, nearly all in halides, and a like calculation of neutral oxygen vacancies was 0.8 eV off."}}, "run_times": {"this_property": ["Our DFT code, r²SCAN single point, 2 runs (16 atoms): 10 s (24 k-points) and 51 s (96 k-points) on 4 vCPUs.", "Our DFT code, r²SCAN single point with band energies, 2 runs (16 atoms): 12 s (54 k-points, bands at 4 k-points) and 19 s (48 k-points, bands at 74 k-points) on 16 vCPUs (Intel Xeon).", "Our DFT code, r²SCAN single point with band energies (16 atoms, 48 k-points, bands at 4 k-points): 52 s on 4 vCPUs (Intel Xeon Platinum 8488C).", "Our DFT code, HSE06 single point with band energies (16 atoms, 36 k-points, bands at 1 k-point): 3.7 min on 32 vCPUs (Intel Xeon).", "Our DFT code, HSE06 single point (16 atoms, 36 k-points): 1.9 min on 32 vCPUs (Intel Xeon).", "Our DFT code, r²SCAN DFPT permittivity and Born charges with their ground state (16 atoms, 3×3×3 k-mesh): 8.8 min on 16 vCPUs (AMD EPYC).", "Our DFT code, r²SCAN DFPT Γ-point phonons with their ground state (16 atoms, 3×3×3 k-mesh): 1.7 h on 16 vCPUs (AMD EPYC).", "pydefect, finite-size charge corrections, 5 runs: 2 to 3 s each on 4 vCPUs, summing to 14 s.", "Its runs, timed or not, include those on the perfect crystal, and any on an element, but not those behind its hull of competing phases."]}}